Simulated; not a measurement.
{"subject": "A step of wet etching: the Hf–O bond of Hf(OH)₃–OHf(OH)₃, attacked in water by acetic acid, with 3 further water molecules", "context": "The cluster is a free molecule that stands for one site of HfO₂, with no lattice to hold it. A metal starts with at most four neighbours here, fewer than it has in many solids, and so may react far more easily than its film. Its levels include its uptake of water, which is taken to be fast, so they aren't like for like with a nonmetal's. It can take up only the case's own few waters, which it shares with any second metal, so it may still have too few. The etchant is met in etchants and developers with acetic acid. Clusters and etchants are crossed systematically, so this needn't be a workable etch, and one step's rate isn't a film's etch rate.", "cluster_smiles": "[OH][Hf]([OH])([OH])[O:2][Hf:1]([OH])([OH])[OH]", "etchant_smiles": "[OH:3]C(C)=O", "numbered_atoms": "1 is the centre, 2 leaves it, and 3 or an atom like it attacks. Protons on N, O, S and halogens are free to move, so the names are of the starting forms.", "total_charge": 0, "method": {"search": "A learned potential (OrbMol-v2), with a correction for the solvent that we fitted to DFT, searched at random for the complexes, intermediates and saddles, with protons passing directly or by way of the other molecules. It kept only paths on which the named etchant breaks the named bond, though a water may bind the centre too, and which leave the cluster's other bonds whole. So an attack by another of the molecules, on another bond or on a capping group may be faster. It also left out structures with a further bridge to a metal, which can be much lower. Most of that search ran on a quicker network that we taught to copy the potential, which then refined the lowest. A second search tried more of the waters on each metal, and other ways of sharing them and their protons, at the minima and saddles of the likelier paths, and a third did so again at those that then seemed to decide the barrier. DFT converged those that seemed clearly lower, and ωB97M-V chose among them. B3LYP-D4 binds each of a metal's ligands about 10 kJ/mol more weakly than ωB97M-V. That, and its liking for H₃O⁺, were then allowed for in choosing those forms, the paths and the side wells. All structures are closed shells, so no path by way of radicals, or of the solid's own electrons and holes, was searched.", "structures_and_vibrations": "B3LYP-D4 in PySCF, in a C-PCM continuum of water with SMD's radii (but at least 2 Å for metals), then converged the lowest candidates, followed each saddle downhill to both its ends by relaxations in short steps, and gave the vibrations, by differences of its forces. Its basis is def2-SVP on H to F, and def2-TZVP on heavier atoms without the main groups' f functions, with diffuse functions on N, chalcogens and halogens. Every structure, vibration and energy here is from DFT or beyond. ", "energies": "Final energies are single points by PySCF, in the def2-TZVPD basis with density fitting, in SMD's continuum of water at 25 °C, with SMD18's radii for Br and I and at least 2 Å for each metal. Elements past Kr have def2's scalar-relativistic core potentials, and there is no other relativity, no spin–orbit coupling and no counterpoise correction. The second continuum is C-PCM, with 1.2 times the van der Waals radii (1.32 Å for H, and at least 2.4 Å for metals) and no surface tensions. The values in a vacuum are on the same structures. There most ions with two or more negative charges don't bind their last electrons, which only the basis holds in. CCSD(T) is a composite estimate of its basis limit in a vacuum, with ωB97M-V's solvation energy added: Hartree–Fock in quadruple zeta, MP2's correlation extrapolated from triple and quadruple zeta (both by PySCF), and Psi4's DLPNO-CCSD(T) less its local MP2 in triple zeta, with its normal cut-offs, but for a tight one on pairs and looser ones on triples. The bases are jun-cc-pV(n+d)Z for H, B to F and Al to Cl, cc-pwCVnZ for the d block, and aug-cc-pwCVnZ less its highest diffuse shell for the heavier p block, with core potentials from Cu on. The d block's outer cores and the heavier p block's d shells are correlated, and other cores are frozen. On 14 small reactions of ours, the local approximation was 0.014 eV (0.6% of their mean size) from canonical CCSD(T) on average, and at most 0.04 eV (3%), and bound every complex a little too weakly.", "charges_and_bond_orders": "Charges, Wiberg's bond orders (both in intrinsic atomic orbitals) and frontier levels are ωB97M-V's in SMD. Atoms are numbered by their lines in that point's own structure, and angles are in degrees.", "free_energies": "A free energy adds to each method's energy the zero-point and thermal terms of a rigid rotor and harmonic oscillator, with Grimme's free-rotor entropy for soft modes, at 1 mol/L. Each state is the lowest arrangement that was found for it, with no symmetry number or entropy of conformers, so values are for one bond. Changes of conformer and of hydrogen bonds, the moves of protons away from an intermediate's centre or within the reactants' and products' complexes, and a metal's uptake of water are all taken to be fast.", "barriers_and_rates": "The barrier is the largest rise in free energy along the path, from the separate reactants, their complex, or any intermediate that is reached before that rise's top. B3LYP-D4, with estimated thermal terms, judges which minima off the path are so reached. But where such a minimum seemed deep enough to raise the barrier, and its way in lay within about 30 kJ/mol of that top, ωB97M-V at 25 °C settles it for all methods. Every method's barrier is along the path that is lowest by ωB97M-V, which needn't be its own lowest. Rates are Eyring's, with no tunnelling or recrossing. The continuum is that of pure water at 25 °C at every temperature, which is a rough stand-in for a hot or concentrated bath, and its own entropy is counted in the energy. Bringing molecules together costs a gas's entropy here, so a barrier from the separate reactants probably grows too fast with temperature, by roughly 15 kJ/mol in 100 K, and these rates give no reliable activation energy."}, "known_errors": "These calculations missed their check against measurements, in every method. On 31 measured rates of molecules in water, ωB97M-V's barriers are 13 kJ/mol (17%) off on average, which is over a hundredfold in rate. It orders 49 of 53 clearly different pairs of molecules' rates rightly, but its differences are about as far off as the measured ones are large. Against 19 etch rates of Si, Ge and their compounds, each taken as one site's barrier, it's 27 kJ/mol (30%) off, and orders only 16 of 21 clear pairs rightly, so it doesn't predict selectivities. Its 22 activation energies are 30 kJ/mol (51%) too low on average. No molecule tested an oxidation, fluoride's attack on Si, or any bond of Si or Ge but Si–O, and nothing tested HfO₂, ZrO₂, a low-k film or any III–V compound but AlN. For metals, ωB97M-V's barriers are 15 kJ/mol (29%) too low on average for eight exchanges on dissolved Al and Ga. Against nine etch rates of metals' oxides they are 44 (54%) too low, and order only 8 of 14 clear pairs rightly. In our own tests, three new searches in place of the one, with an earlier and less thorough way of following them up, moved 102 barriers by 4 kJ/mol (6%) on average, 13 of them by over 10, and by at most 26. Converging and vibrating the structures again in a triple-zeta basis on every atom moved 21 smaller cases' barriers by 1.2 kJ/mol (1.4%) on average, and by at most 4. The forces leave out the grid's response. Adding it, on a finer grid, moved 34 structures' free energies by 0.3 kJ/mol on average (0.4% of a typical barrier), and by at most 3.", "separate_reactants": {"about": "The zero of every level is the cluster alone at 1 mol/L, and the etchant together with its waters at 1 mol/L, each in the continuum. Its metal has taken up no more water there, so the other levels include any that it then binds.", "cluster": {"centre": "Hf6", "centre's_charge": 1.86, "centre's_neighbours": [{"atoms": "Hf6–O5", "group": "O(Hf), which leaves", "length_ang": 1.968, "bond_order": 0.92, "charge": -0.86, "hydrogen_bonds_accepted": 0}, {"atoms": "Hf6–O7", "group": "OH", "length_ang": 1.984, "bond_order": 0.88, "charge": -0.87, "hydrogen_bonds_accepted": 0, "angle_from_the_leaving_atom": 113}, {"atoms": "Hf6–O8", "group": "OH", "length_ang": 2.009, "bond_order": 0.8, "charge": -0.87, "hydrogen_bonds_accepted": 1, "angle_from_the_leaving_atom": 103}, {"atoms": "Hf6–O9", "group": "OH", "length_ang": 1.998, "bond_order": 0.85, "charge": -0.88, "hydrogen_bonds_accepted": 0, "angle_from_the_leaving_atom": 109}], "highest_filled_eV": -10.87, "lowest_empty_eV": 0.514}, "etchant_with_its_waters": {"molecules": "C₂H₄O₂ + 3 H₂O", "highest_filled_eV": -10.681}}, "mechanism": "binding first: the metal takes a new group, beside its waters or in place of one, and the bond breaks afterwards", "lowest_path_found": [{"point": "the reactants' complex", "molecules": "Hf₂H₁₂O₁₀ + C₂H₄O₂", "free_energy_at_25_C_kJ_per_mol": {"ωB97M-V": -89.0, "PBE0-D3(BJ)": -68.5, "r²SCAN-D4": -85.2, "LC-ωPBE-D3(BJ)": -87.5, "ωB97M-V in C-PCM": -131.4}, "energy_without_thermal_terms_by_ωB97M-V_kJ_per_mol": -164.8, "centre": "Hf6", "centre's_charge": 1.73, "centre's_neighbours": [{"atoms": "Hf6–O5", "group": "OH(Hf), which leaves", "length_ang": 2.141, "bond_order": 0.51, "charge": -0.83, "hydrogen_bonds_accepted": 0}, {"atoms": "Hf6–O7", "group": "OH", "length_ang": 2.007, "bond_order": 0.86, "charge": -0.86, "hydrogen_bonds_accepted": 0, "angle_from_the_leaving_atom": 160}, {"atoms": "Hf6–O8", "group": "OH₂", "length_ang": 2.283, "bond_order": 0.34, "charge": -0.72, "hydrogen_bonds_accepted": 0, "angle_from_the_leaving_atom": 80}, {"atoms": "Hf6–O9", "group": "OH", "length_ang": 2.07, "bond_order": 0.67, "charge": -0.83, "hydrogen_bonds_accepted": 1, "angle_from_the_leaving_atom": 90}, {"atoms": "Hf6–O14", "group": "OH", "length_ang": 2.006, "bond_order": 0.86, "charge": -0.86, "hydrogen_bonds_accepted": 0, "angle_from_the_leaving_atom": 97}, {"atoms": "Hf6–O15", "group": "OH₂", "length_ang": 2.258, "bond_order": 0.37, "charge": -0.72, "hydrogen_bonds_accepted": 0, "angle_from_the_leaving_atom": 80}]}, {"point": "saddle 1", "what": "Between the two ends of its descents, Hf6–O10 forms.", "unstable_mode_per_cm": "90i", "that_mode_mostly_changes": ["Hf6–O10"], "free_energy_at_25_C_kJ_per_mol": {"ωB97M-V": -84.2, "PBE0-D3(BJ)": -63.8, "r²SCAN-D4": -81.1, "LC-ωPBE-D3(BJ)": -83.5, "ωB97M-V in C-PCM": -104.9}, "energy_without_thermal_terms_by_ωB97M-V_kJ_per_mol": -160.6, "centre": "Hf6", "centre's_charge": 1.8, "centre's_neighbours": [{"atoms": "Hf6–O5", "group": "OH(Hf), which leaves", "length_ang": 2.131, "bond_order": 0.52, "charge": -0.81, "hydrogen_bonds_accepted": 0}, {"atoms": "Hf6–O7", "group": "OH", "length_ang": 2.001, "bond_order": 0.84, "charge": -0.89, "hydrogen_bonds_accepted": 0, "angle_from_the_leaving_atom": 131}, {"atoms": "Hf6–O8", "group": "OH", "length_ang": 2.0, "bond_order": 0.86, "charge": -0.86, "hydrogen_bonds_accepted": 0, "angle_from_the_leaving_atom": 90}, {"atoms": "Hf6–O9", "group": "OH₂", "length_ang": 2.265, "bond_order": 0.35, "charge": -0.72, "hydrogen_bonds_accepted": 0, "angle_from_the_leaving_atom": 80}, {"atoms": "Hf6–O10", "group": "O(C)", "length_ang": 3.21, "bond_order": 0.04, "charge": -0.65, "hydrogen_bonds_accepted": 2, "angle_from_the_leaving_atom": 74}, {"atoms": "Hf6–O14", "group": "OH", "length_ang": 1.995, "bond_order": 0.89, "charge": -0.85, "hydrogen_bonds_accepted": 0, "angle_from_the_leaving_atom": 116}]}, {"point": "intermediate 1", "what": "an intermediate with the bond whole, and a new group other than water on the metal", "molecules": "Hf₂C₂H₁₆O₁₂", "free_energy_at_25_C_kJ_per_mol": {"ωB97M-V": -141.1, "PBE0-D3(BJ)": -111.1, "r²SCAN-D4": -130.7, "LC-ωPBE-D3(BJ)": -138.5, "ωB97M-V in C-PCM": -188.3}, "energy_without_thermal_terms_by_ωB97M-V_kJ_per_mol": -207.1, "centre": "Hf6", "centre's_charge": 1.71, "centre's_neighbours": [{"atoms": "Hf6–O5", "group": "OH(Hf), which leaves", "length_ang": 2.183, "bond_order": 0.45, "charge": -0.82, "hydrogen_bonds_accepted": 0}, {"atoms": "Hf6–O7", "group": "OH", "length_ang": 1.964, "bond_order": 0.97, "charge": -0.81, "hydrogen_bonds_accepted": 0, "angle_from_the_leaving_atom": 175}, {"atoms": "Hf6–O8", "group": "OH", "length_ang": 2.06, "bond_order": 0.67, "charge": -0.85, "hydrogen_bonds_accepted": 1, "angle_from_the_leaving_atom": 85}, {"atoms": "Hf6–O9", "group": "OH", "length_ang": 2.05, "bond_order": 0.71, "charge": -0.83, "hydrogen_bonds_accepted": 1, "angle_from_the_leaving_atom": 86}, {"atoms": "Hf6–O10", "group": "O(C)", "length_ang": 2.171, "bond_order": 0.47, "charge": -0.63, "hydrogen_bonds_accepted": 0, "angle_from_the_leaving_atom": 84}, {"atoms": "Hf6–O14", "group": "OH₂", "length_ang": 2.296, "bond_order": 0.34, "charge": -0.72, "hydrogen_bonds_accepted": 0, "angle_from_the_leaving_atom": 84}], "imaginary_modes_counted_as_real_per_cm": ["42i"]}, {"point": "saddle 2", "what": "Between the two ends of its descents, H23 moves from O10 to O5.", "unstable_mode_per_cm": "676i", "that_mode_mostly_changes": ["O10–H23", "O5–H23"], "free_energy_at_25_C_kJ_per_mol": {"ωB97M-V": -108.8, "PBE0-D3(BJ)": -86.3, "r²SCAN-D4": -110.1, "LC-ωPBE-D3(BJ)": -108.7, "ωB97M-V in C-PCM": -142.5}, "energy_without_thermal_terms_by_ωB97M-V_kJ_per_mol": -171.0, "note": "By ωB97M-V, with the thermal terms, it lies under a neighbouring minimum, and so is no barrier from that side.", "centre": "Hf6", "centre's_charge": 1.72, "centre's_neighbours": [{"atoms": "Hf6–O5", "group": "OH₂(Hf), which leaves", "length_ang": 2.388, "bond_order": 0.26, "charge": -0.74, "hydrogen_bonds_accepted": 0}, {"atoms": "Hf6–O7", "group": "OH", "length_ang": 2.054, "bond_order": 0.69, "charge": -0.83, "hydrogen_bonds_accepted": 1, "angle_from_the_leaving_atom": 83}, {"atoms": "Hf6–O8", "group": "OH", "length_ang": 2.029, "bond_order": 0.8, "charge": -0.89, "hydrogen_bonds_accepted": 0, "angle_from_the_leaving_atom": 84}, {"atoms": "Hf6–O9", "group": "OH", "length_ang": 2.007, "bond_order": 0.87, "charge": -0.86, "hydrogen_bonds_accepted": 0, "angle_from_the_leaving_atom": 177}, {"atoms": "Hf6–O13", "group": "O(C)", "length_ang": 2.249, "bond_order": 0.38, "charge": -0.6, "hydrogen_bonds_accepted": 0, "angle_from_the_leaving_atom": 80}, {"atoms": "Hf6–O14", "group": "OH", "length_ang": 2.1, "bond_order": 0.6, "charge": -0.85, "hydrogen_bonds_accepted": 1, "angle_from_the_leaving_atom": 82}], "other_changing_bonds": [{"atoms": "O5–H23", "length_ang": 1.198, "bond_order": 0.41}, {"atoms": "O10–H23", "length_ang": 1.226, "bond_order": 0.4}], "other_imaginary_modes_counted_as_real_per_cm": ["4i"]}, {"point": "intermediate 2", "what": "an intermediate with the bond whole, and a new group other than water on the metal", "molecules": "Hf₂C₂H₁₆O₁₂", "free_energy_at_25_C_kJ_per_mol": {"ωB97M-V": -95.9, "PBE0-D3(BJ)": -73.1, "r²SCAN-D4": -94.9, "LC-ωPBE-D3(BJ)": -94.4, "ωB97M-V in C-PCM": -127.6}, "energy_without_thermal_terms_by_ωB97M-V_kJ_per_mol": -168.4, "centre": "Hf6", "centre's_charge": 1.73, "centre's_neighbours": [{"atoms": "Hf6–O5", "group": "OH₂(Hf), which leaves", "length_ang": 2.658, "bond_order": 0.15, "charge": -0.69, "hydrogen_bonds_accepted": 0}, {"atoms": "Hf6–O7", "group": "OH", "length_ang": 2.07, "bond_order": 0.66, "charge": -0.84, "hydrogen_bonds_accepted": 1, "angle_from_the_leaving_atom": 83}, {"atoms": "Hf6–O8", "group": "OH", "length_ang": 1.99, "bond_order": 0.91, "charge": -0.84, "hydrogen_bonds_accepted": 0, "angle_from_the_leaving_atom": 175}, {"atoms": "Hf6–O9", "group": "OH", "length_ang": 2.017, "bond_order": 0.82, "charge": -0.88, "hydrogen_bonds_accepted": 0, "angle_from_the_leaving_atom": 79}, {"atoms": "Hf6–O13", "group": "O(C)", "length_ang": 2.192, "bond_order": 0.45, "charge": -0.63, "hydrogen_bonds_accepted": 0, "angle_from_the_leaving_atom": 77}, {"atoms": "Hf6–O14", "group": "OH", "length_ang": 2.102, "bond_order": 0.6, "charge": -0.85, "hydrogen_bonds_accepted": 1, "angle_from_the_leaving_atom": 78}]}, {"point": "saddle 3", "what": "Between the two ends of its descents, Hf6–O5 breaks.", "unstable_mode_per_cm": "77i", "that_mode_mostly_changes": ["O5–Hf6"], "free_energy_at_25_C_kJ_per_mol": {"ωB97M-V": -86.3, "PBE0-D3(BJ)": -63.5, "r²SCAN-D4": -83.7, "LC-ωPBE-D3(BJ)": -84.2, "ωB97M-V in C-PCM": -119.9}, "energy_without_thermal_terms_by_ωB97M-V_kJ_per_mol": -162.5, "centre": "Hf6", "centre's_charge": 1.77, "centre's_neighbours": [{"atoms": "Hf6–O5", "group": "OH₂(Hf), which leaves", "length_ang": 2.784, "bond_order": 0.11, "charge": -0.69, "hydrogen_bonds_accepted": 0}, {"atoms": "Hf6–O7", "group": "OH", "length_ang": 2.069, "bond_order": 0.66, "charge": -0.85, "hydrogen_bonds_accepted": 1, "angle_from_the_leaving_atom": 84}, {"atoms": "Hf6–O8", "group": "OH", "length_ang": 1.985, "bond_order": 0.91, "charge": -0.84, "hydrogen_bonds_accepted": 0, "angle_from_the_leaving_atom": 174}, {"atoms": "Hf6–O9", "group": "OH", "length_ang": 2.049, "bond_order": 0.72, "charge": -0.9, "hydrogen_bonds_accepted": 0, "angle_from_the_leaving_atom": 67}, {"atoms": "Hf6–O13", "group": "O(C)", "length_ang": 2.155, "bond_order": 0.49, "charge": -0.63, "hydrogen_bonds_accepted": 0, "angle_from_the_leaving_atom": 77}, {"atoms": "Hf6–O14", "group": "OH", "length_ang": 2.09, "bond_order": 0.63, "charge": -0.85, "hydrogen_bonds_accepted": 1, "angle_from_the_leaving_atom": 78}]}, {"point": "the products' complex", "molecules": "HfC₂H₁₀O₇ + HfH₆O₅", "free_energy_at_25_C_kJ_per_mol": {"ωB97M-V": -92.3, "PBE0-D3(BJ)": -72.9, "r²SCAN-D4": -88.8, "LC-ωPBE-D3(BJ)": -91.8, "ωB97M-V in C-PCM": -134.0}, "energy_without_thermal_terms_by_ωB97M-V_kJ_per_mol": -160.9, "centre": "Hf6", "centre's_charge": 1.72, "centre's_neighbours": [{"atoms": "Hf6–O5", "group": "OH₂(Hf), which leaves", "length_ang": 4.055, "bond_order": 0, "charge": -0.73, "hydrogen_bonds_accepted": 0}, {"atoms": "Hf6–O7", "group": "OH", "length_ang": 2.005, "bond_order": 0.85, "charge": -0.86, "hydrogen_bonds_accepted": 0}, {"atoms": "Hf6–O8", "group": "OH₂", "length_ang": 2.267, "bond_order": 0.35, "charge": -0.72, "hydrogen_bonds_accepted": 0}, {"atoms": "Hf6–O9", "group": "OH₂", "length_ang": 2.22, "bond_order": 0.4, "charge": -0.73, "hydrogen_bonds_accepted": 0}, {"atoms": "Hf6–O13", "group": "O(C)", "length_ang": 2.166, "bond_order": 0.48, "charge": -0.64, "hydrogen_bonds_accepted": 0}, {"atoms": "Hf6–O14", "group": "OH", "length_ang": 2.073, "bond_order": 0.65, "charge": -0.84, "hydrogen_bonds_accepted": 1}, {"atoms": "Hf6–O15", "group": "OH", "length_ang": 2.001, "bond_order": 0.87, "charge": -0.86, "hydrogen_bonds_accepted": 0}]}], "barrier": {"at_25_C_kJ_per_mol": {"ωB97M-V": 54.8, "PBE0-D3(BJ)": 47.6, "r²SCAN-D4": 47.0, "LC-ωPBE-D3(BJ)": 54.3, "ωB97M-V in C-PCM": 68.3}, "range_over_the_methods_kJ_per_mol": 21.3, "that_range_as_percent_of_ωB97M-V's_barrier": 39, "by_ωB97M-V_it_runs": "from intermediate 1 to saddle 3", "its_parts_by_ωB97M-V_kJ_per_mol": {"energy_in_a_vacuum": 55.6, "the_continuum": -10.9, "zero_point_energy": 1.8, "thermal_enthalpy": -5.9, "minus_T_times_entropy": 14.3}, "the_same_rise_by_the_structures'_B3LYP-D4_kJ_per_mol": 45.5}, "rates": [{"celsius": 25, "barrier_by_ωB97M-V_kJ_per_mol": 54.8, "log10_of_the_rate_per_second_with_1_mol_per_L_of_etchant": {"ωB97M-V": 3.2, "PBE0-D3(BJ)": 4.5, "r²SCAN-D4": 4.6, "LC-ωPBE-D3(BJ)": 3.3, "ωB97M-V in C-PCM": 0.8}}, {"celsius": 80, "barrier_by_ωB97M-V_kJ_per_mol": 56.9, "log10_of_the_rate_per_second_with_1_mol_per_L_of_etchant": {"ωB97M-V": 4.4, "PBE0-D3(BJ)": 5.5, "r²SCAN-D4": 5.6, "LC-ωPBE-D3(BJ)": 4.5, "ωB97M-V in C-PCM": 2.4}}], "other_minima": [{"point": "intermediate 3", "what": "an intermediate with the bond whole, and a new group other than water on the metal", "molecules": "Hf₂C₂H₁₆O₁₂", "free_energy_at_25_C_kJ_per_mol": {"ωB97M-V": -140.0, "PBE0-D3(BJ)": -102.3, "r²SCAN-D4": -129.2, "LC-ωPBE-D3(BJ)": -133.3, "ωB97M-V in C-PCM": -181.9}, "energy_without_thermal_terms_by_ωB97M-V_kJ_per_mol": -216.2, "centre": "Hf6", "centre's_charge": 1.71, "centre's_neighbours": [{"atoms": "Hf6–O5", "group": "OH(Hf), which leaves", "length_ang": 2.174, "bond_order": 0.46, "charge": -0.81, "hydrogen_bonds_accepted": 0}, {"atoms": "Hf6–O7", "group": "OH", "length_ang": 2.012, "bond_order": 0.84, "charge": -0.87, "hydrogen_bonds_accepted": 0, "angle_from_the_leaving_atom": 167}, {"atoms": "Hf6–O8", "group": "OH", "length_ang": 2.093, "bond_order": 0.65, "charge": -0.84, "hydrogen_bonds_accepted": 1, "angle_from_the_leaving_atom": 92}, {"atoms": "Hf6–O9", "group": "OH", "length_ang": 2.077, "bond_order": 0.66, "charge": -0.84, "hydrogen_bonds_accepted": 1, "angle_from_the_leaving_atom": 91}, {"atoms": "Hf6–O10", "group": "O(C)", "length_ang": 2.333, "bond_order": 0.31, "charge": -0.64, "hydrogen_bonds_accepted": 0, "angle_from_the_leaving_atom": 86}, {"atoms": "Hf6–O13", "group": "O(C)", "length_ang": 2.312, "bond_order": 0.34, "charge": -0.64, "hydrogen_bonds_accepted": 0, "angle_from_the_leaving_atom": 80}, {"atoms": "Hf6–O14", "group": "OH₂", "length_ang": 2.333, "bond_order": 0.31, "charge": -0.69, "hydrogen_bonds_accepted": 0, "angle_from_the_leaving_atom": 84}]}], "ways_into_side_wells": [{"from": "the reactants' complex", "to": "an intermediate with the bond whole, and a new group other than water on the metal", "point": "saddle 4", "what": "Between the two ends of its descents, Hf6–O10 forms.", "unstable_mode_per_cm": "84i", "that_mode_mostly_changes": ["Hf6–O10"], "free_energy_at_25_C_kJ_per_mol": {"ωB97M-V": -75.9, "PBE0-D3(BJ)": -52.7, "r²SCAN-D4": -72.4, "LC-ωPBE-D3(BJ)": -71.3, "ωB97M-V in C-PCM": -106.4}, "energy_without_thermal_terms_by_ωB97M-V_kJ_per_mol": -152.2, "centre": "Hf6", "centre's_charge": 1.73, "centre's_neighbours": [{"atoms": "Hf6–O5", "group": "O(Hf), which leaves", "length_ang": 2.024, "bond_order": 0.77, "charge": -0.85, "hydrogen_bonds_accepted": 0}, {"atoms": "Hf6–O7", "group": "OH", "length_ang": 2.02, "bond_order": 0.82, "charge": -0.88, "hydrogen_bonds_accepted": 0, "angle_from_the_leaving_atom": 94}, {"atoms": "Hf6–O8", "group": "OH", "length_ang": 2.037, "bond_order": 0.76, "charge": -0.92, "hydrogen_bonds_accepted": 0, "angle_from_the_leaving_atom": 142}, {"atoms": "Hf6–O9", "group": "OH₂", "length_ang": 2.33, "bond_order": 0.31, "charge": -0.72, "hydrogen_bonds_accepted": 0, "angle_from_the_leaving_atom": 82}, {"atoms": "Hf6–O10", "group": "O(C)", "length_ang": 2.978, "bond_order": 0.09, "charge": -0.65, "hydrogen_bonds_accepted": 1, "angle_from_the_leaving_atom": 76}, {"atoms": "Hf6–O14", "group": "OH", "length_ang": 2.006, "bond_order": 0.86, "charge": -0.87, "hydrogen_bonds_accepted": 0, "angle_from_the_leaving_atom": 108}]}, {"from": "intermediate 1", "to": "intermediate 3", "point": "saddle 5", "what": "Between the two ends of its descents, Hf6–O10 forms.", "unstable_mode_per_cm": "84i", "that_mode_mostly_changes": ["Hf6–O10"], "free_energy_at_25_C_kJ_per_mol": {"ωB97M-V": -123.2, "PBE0-D3(BJ)": -88.9, "r²SCAN-D4": -110.7, "LC-ωPBE-D3(BJ)": -117.6, "ωB97M-V in C-PCM": -159.7}, "energy_without_thermal_terms_by_ωB97M-V_kJ_per_mol": -191.1, "centre": "Hf6", "centre's_charge": 1.73, "centre's_neighbours": [{"atoms": "Hf6–O5", "group": "OH(Hf), which leaves", "length_ang": 2.171, "bond_order": 0.47, "charge": -0.81, "hydrogen_bonds_accepted": 0}, {"atoms": "Hf6–O7", "group": "OH", "length_ang": 2.051, "bond_order": 0.73, "charge": -0.83, "hydrogen_bonds_accepted": 1, "angle_from_the_leaving_atom": 92}, {"atoms": "Hf6–O8", "group": "OH", "length_ang": 2.006, "bond_order": 0.86, "charge": -0.86, "hydrogen_bonds_accepted": 0, "angle_from_the_leaving_atom": 166}, {"atoms": "Hf6–O9", "group": "OH", "length_ang": 2.048, "bond_order": 0.72, "charge": -0.83, "hydrogen_bonds_accepted": 1, "angle_from_the_leaving_atom": 89}, {"atoms": "Hf6–O10", "group": "O(C)", "length_ang": 2.999, "bond_order": 0.08, "charge": -0.67, "hydrogen_bonds_accepted": 0, "angle_from_the_leaving_atom": 87}, {"atoms": "Hf6–O13", "group": "O(C)", "length_ang": 2.21, "bond_order": 0.41, "charge": -0.67, "hydrogen_bonds_accepted": 0, "angle_from_the_leaving_atom": 79}, {"atoms": "Hf6–O14", "group": "OH₂", "length_ang": 2.348, "bond_order": 0.29, "charge": -0.69, "hydrogen_bonds_accepted": 0, "angle_from_the_leaving_atom": 87}]}, {"from": "intermediate 3", "to": "an intermediate with the bond whole, and a new group other than water on the metal", "point": "saddle 6", "what": "Between the two ends of its descents, H29 moves from O14 to O1 and H31 moves from O5 to O14.", "unstable_mode_per_cm": "912i", "that_mode_mostly_changes": ["O1–H29", "O14–H29", "O5–H31", "O14–H31"], "free_energy_at_25_C_kJ_per_mol": {"ωB97M-V": -78.0, "PBE0-D3(BJ)": -56.4, "r²SCAN-D4": -82.9, "LC-ωPBE-D3(BJ)": -77.7, "ωB97M-V in C-PCM": -126.0}, "energy_without_thermal_terms_by_ωB97M-V_kJ_per_mol": -146.1, "centre": "Hf6", "centre's_charge": 1.7, "centre's_neighbours": [{"atoms": "Hf6–O5", "group": "O(Hf), which leaves", "length_ang": 2.069, "bond_order": 0.65, "charge": -0.89, "hydrogen_bonds_accepted": 1}, {"atoms": "Hf6–O7", "group": "OH", "length_ang": 1.996, "bond_order": 0.88, "charge": -0.85, "hydrogen_bonds_accepted": 0, "angle_from_the_leaving_atom": 175}, {"atoms": "Hf6–O8", "group": "OH", "length_ang": 2.05, "bond_order": 0.71, "charge": -0.84, "hydrogen_bonds_accepted": 1, "angle_from_the_leaving_atom": 88}, {"atoms": "Hf6–O9", "group": "OH", "length_ang": 2.06, "bond_order": 0.69, "charge": -0.84, "hydrogen_bonds_accepted": 1, "angle_from_the_leaving_atom": 88}, {"atoms": "Hf6–O10", "group": "O(C)", "length_ang": 2.308, "bond_order": 0.32, "charge": -0.64, "hydrogen_bonds_accepted": 0, "angle_from_the_leaving_atom": 86}, {"atoms": "Hf6–O13", "group": "O(C)", "length_ang": 2.309, "bond_order": 0.32, "charge": -0.64, "hydrogen_bonds_accepted": 0, "angle_from_the_leaving_atom": 87}], "other_changing_bonds": [{"atoms": "O1–H29", "length_ang": 1.296, "bond_order": 0.34}, {"atoms": "O5–H31", "length_ang": 1.354, "bond_order": 0.29}, {"atoms": "O14–H29", "length_ang": 1.14, "bond_order": 0.49}, {"atoms": "O14–H31", "length_ang": 1.112, "bond_order": 0.53}]}, {"from": "an intermediate with the bond whole, and a new group other than water on the metal", "to": "an intermediate with the bond whole, and a new group other than water on the metal", "point": "saddle 7", "what": "Between the two ends of its descents, Hf6–O13 breaks.", "unstable_mode_per_cm": "107i", "that_mode_mostly_changes": ["Hf6–O13"], "free_energy_at_25_C_kJ_per_mol": {"ωB97M-V": -100.6, "PBE0-D3(BJ)": -78.4, "r²SCAN-D4": -96.0, "LC-ωPBE-D3(BJ)": -95.7, "ωB97M-V in C-PCM": -142.2}, "energy_without_thermal_terms_by_ωB97M-V_kJ_per_mol": -177.9, "centre": "Hf6", "centre's_charge": 1.75, "centre's_neighbours": [{"atoms": "Hf6–O5", "group": "O(Hf), which leaves", "length_ang": 1.937, "bond_order": 1.01, "charge": -0.85, "hydrogen_bonds_accepted": 0}, {"atoms": "Hf6–O7", "group": "OH", "length_ang": 1.989, "bond_order": 0.9, "charge": -0.85, "hydrogen_bonds_accepted": 0, "angle_from_the_leaving_atom": 110}, {"atoms": "Hf6–O8", "group": "OH₂", "length_ang": 2.248, "bond_order": 0.38, "charge": -0.72, "hydrogen_bonds_accepted": 0, "angle_from_the_leaving_atom": 85}, {"atoms": "Hf6–O9", "group": "OH", "length_ang": 2.048, "bond_order": 0.72, "charge": -0.85, "hydrogen_bonds_accepted": 1, "angle_from_the_leaving_atom": 94}, {"atoms": "Hf6–O10", "group": "O(C)", "length_ang": 2.192, "bond_order": 0.42, "charge": -0.66, "hydrogen_bonds_accepted": 0, "angle_from_the_leaving_atom": 140}, {"atoms": "Hf6–O13", "group": "O(C)", "length_ang": 2.894, "bond_order": 0.09, "charge": -0.64, "hydrogen_bonds_accepted": 1, "angle_from_the_leaving_atom": 92}], "other_imaginary_modes_counted_as_real_per_cm": ["17i"]}], "net_reaction": {"about": "That bond's reaction with the neutral reagent, between separate molecules in the continuum with no explicit water, each at 1 mol/L but for water, which is pure. Against eight measured equilibria, ωB97M-V's net reactions are 28 kJ/mol (109%) too favourable for the four in which HF replaces a borate's OH, and 6 (47%) off on average for the rest.", "smiles": "CC(=O)O + [OH][Hf]([OH])([OH])[O][Hf]([OH])([OH])[OH] >> CC(=O)[O][Hf]([OH])([OH])[OH] + [OH][Hf]([OH])([OH])[OH]", "free_energy_at_25_C_kJ_per_mol": {"ωB97M-V": 5.4, "PBE0-D3(BJ)": 6.8, "r²SCAN-D4": 8.1, "LC-ωPBE-D3(BJ)": 3.9, "CCSD(T)": 13.1, "ωB97M-V in C-PCM": 8.2}, "energy_without_thermal_terms_by_ωB97M-V_kJ_per_mol": 21.9}, "other_saddles_or_held_points": {"about": "These are the structures' own B3LYP-D4 energies, with no thermal terms, above the reactants' complex. None is on the paths above.", "list": [{"between": ["the products' complex", "intermediate 3"], "is_a_saddle": true, "energy_kJ_per_mol": 36.4, "changing_bonds_ang": ["O–Hf 3.08"]}]}, "starts_in_the_search": 9074, "series": ["M(OH)₃–OM(OH)₃, in which what changes is the element M", "Hf(OH)₃ bound to a metal through O, in which what changes is the group that leaves", "Hf(OH)₃–OHf(OH)₃ with each etchant"], "structures_ang": {"the separate cluster": ["O -1.800 1.002 2.934", "Hf -0.548 -0.175 1.911", "O -1.511 -1.560 0.855", "O 0.728 -0.978 3.224", "O 0.408 0.819 0.498", "Hf 0.603 0.547 -1.441", "O 2.437 0.015 -1.981", "O -0.698 -0.933 -1.832", "O 0.066 2.229 -2.377", "H -2.575 1.449 2.565", "H -1.360 -1.530 -0.115", "H 1.362 -1.684 3.034", "H 3.184 -0.222 -1.414", "H -0.691 -1.492 -2.621", "H 0.396 2.512 -3.241"], "the reactants' complex": ["O -0.186 2.292 -2.088", "Hf 1.483 1.257 -1.605", "O 1.934 -0.538 -2.520", "O 2.674 2.337 -2.753", "O 0.238 -0.013 -0.356", "Hf 0.449 -1.674 0.978", "O 1.303 -3.067 2.143", "O 2.068 -0.286 1.794", "O -0.855 -0.767 2.306", "O -3.132 0.036 1.534", "C -3.198 0.814 0.480", "C -4.587 1.265 0.133", "O -2.205 1.144 -0.177", "O -0.997 -2.805 0.171", "O 1.951 -2.259 -0.603", "O 2.446 1.682 0.161", "H -1.025 2.101 -1.638", "H 2.647 -0.558 -3.175", "H 3.298 2.807 -3.311", "H 2.193 -3.227 2.482", "H 2.306 0.509 1.209", "H -0.504 -0.133 2.948", "H 2.894 -0.666 2.128", "H -5.204 0.383 -0.099", "H -5.043 1.763 1.003", "H -4.571 1.945 -0.727", "H -1.708 -2.504 -0.410", "H -2.165 -0.259 1.793", "H -0.659 0.380 -0.216", "H 2.027 -1.639 -1.408", "H 2.849 -2.495 -0.326", "H 3.279 2.176 0.151"], "saddle 1": ["O -0.735 -1.383 3.781", "Hf -0.675 -1.542 1.777", "O 1.577 -1.429 1.613", "O -0.464 -3.526 1.685", "O -0.548 -1.167 -0.392", "Hf -1.193 0.241 -1.857", "O -1.089 2.239 -1.896", "O 0.421 -0.186 -2.958", "O -2.851 0.489 -0.334", "O 0.999 1.755 -0.067", "C 2.142 1.325 -0.429", "C 2.876 2.124 -1.484", "O 2.686 0.291 0.048", "O -2.600 -0.381 -3.128", "O -2.701 -1.364 1.443", "O -0.305 0.664 1.815", "H 0.191 -1.687 -0.748", "H 1.985 -0.713 1.008", "H 0.306 -4.107 1.720", "H -0.357 2.557 -1.333", "H 1.192 0.353 -3.175", "H -2.900 -0.210 0.406", "H 2.047 -2.257 1.430", "H 3.161 3.099 -1.056", "H 2.203 2.326 -2.332", "H 3.776 1.605 -1.834", "H -0.769 -0.573 4.308", "H -2.942 1.359 0.086", "H -2.381 -0.738 -4.000", "H -3.308 -1.303 2.194", "H 0.003 1.046 2.651", "H 0.253 1.091 1.059"], "intermediate 1": ["O 0.434 2.751 -2.033", "Hf 0.343 2.632 -0.024", "O 1.467 4.232 0.512", "O -1.463 3.506 0.097", "O -0.356 0.571 -0.093", "Hf -0.001 -1.351 0.881", "O 0.184 -3.143 1.664", "O -0.279 -0.313 2.639", "O 1.990 -0.971 0.575", "O -0.318 -2.150 -1.112", "C -1.273 -2.350 -1.954", "C -0.867 -2.823 -3.326", "O -2.477 -2.167 -1.667", "O -2.290 -1.524 0.848", "O 2.338 1.525 0.047", "O 0.288 2.149 2.198", "H 1.109 2.375 -2.613", "H 2.391 4.229 0.795", "H -1.920 3.812 0.891", "H 0.191 -4.053 1.970", "H -0.144 -0.716 3.507", "H 2.699 -1.497 0.970", "H -0.951 0.469 -0.852", "H -1.740 -2.980 -3.970", "H -0.296 -3.760 -3.233", "H -0.196 -2.077 -3.781", "H -2.549 -1.734 -0.105", "H -2.781 -0.731 1.114", "H 3.051 1.911 0.579", "H 2.295 0.534 0.272", "H 0.085 1.188 2.470", "H 1.034 2.454 2.736"], "saddle 2": ["O 0.623 0.721 2.984", "Hf 2.018 0.977 1.213", "O 3.683 0.753 2.313", "O 1.791 2.957 1.467", "O -0.019 0.830 0.123", "Hf -1.814 -0.738 0.272", "O -1.515 -0.504 2.290", "O -2.994 0.884 -0.030", "O -3.306 -2.080 0.279", "O 0.239 0.656 -2.279", "C -0.686 -0.106 -2.723", "C -0.790 -0.319 -4.203", "O -1.527 -0.658 -1.957", "O -0.248 -2.124 0.072", "O 1.790 -1.243 1.260", "O 2.854 0.973 -0.613", "H 0.387 1.534 3.458", "H 4.157 -0.076 2.466", "H 1.324 3.419 2.175", "H -1.923 -1.087 2.946", "H -3.035 1.477 -0.790", "H -3.161 -3.032 0.371", "H 0.149 0.778 -1.063", "H -1.115 -1.346 -4.419", "H 0.159 -0.095 -4.705", "H -1.563 0.367 -4.589", "H -0.252 0.232 2.774", "H -0.447 1.691 0.270", "H 0.965 -1.652 0.773", "H 1.859 -1.682 2.122", "H 2.388 0.946 -1.460", "H 0.011 -2.456 -0.798"], "intermediate 2": ["O 0.486 0.677 2.930", "Hf 2.073 1.017 1.364", "O 3.663 0.730 2.550", "O 1.809 2.975 1.719", "O 0.125 0.901 0.089", "Hf -1.818 -0.911 0.164", "O -1.443 -0.841 2.198", "O -3.223 -2.317 0.066", "O -2.878 0.805 0.166", "O 0.282 0.609 -2.433", "C -0.703 -0.076 -2.808", "C -0.955 -0.308 -4.274", "O -1.535 -0.602 -1.987", "O -0.111 -2.120 -0.050", "O 1.838 -1.199 1.261", "O 2.999 1.125 -0.414", "H 0.116 1.466 3.355", "H 4.167 -0.090 2.644", "H 1.287 3.396 2.414", "H -1.376 -1.668 2.699", "H -4.180 -2.173 0.051", "H -2.816 1.615 -0.355", "H 0.266 0.830 -0.931", "H -0.193 0.179 -4.895", "H -1.953 0.079 -4.535", "H -0.964 -1.391 -4.474", "H -0.304 0.075 2.669", "H -0.396 1.711 0.225", "H 1.046 -1.607 0.722", "H 1.916 -1.706 2.084", "H 2.575 1.177 -1.281", "H 0.202 -2.359 -0.935"], "saddle 3": ["O 0.370 0.756 2.821", "Hf 2.063 1.080 1.366", "O 3.569 0.723 2.648", "O 1.828 3.035 1.764", "O 0.274 0.921 -0.031", "Hf -1.801 -0.933 0.066", "O -1.483 -0.871 2.110", "O -3.337 -2.184 -0.064", "O -2.464 1.004 0.145", "O 0.305 0.547 -2.581", "C -0.697 -0.129 -2.906", "C -0.998 -0.412 -4.355", "O -1.520 -0.618 -2.046", "O -0.110 -2.158 -0.041", "O 1.840 -1.145 1.243", "O 3.130 1.232 -0.330", "H -0.045 1.546 3.198", "H 4.024 -0.118 2.784", "H 1.301 3.441 2.465", "H -1.342 -1.707 2.580", "H -4.270 -1.963 0.070", "H -2.875 1.348 0.951", "H 0.377 0.828 -1.040", "H -0.253 0.046 -5.016", "H -2.001 -0.027 -4.597", "H -1.021 -1.501 -4.513", "H -0.385 0.110 2.564", "H -0.497 1.505 0.120", "H 1.060 -1.582 0.725", "H 1.998 -1.678 2.037", "H 2.766 1.345 -1.219", "H 0.194 -2.442 -0.916"], "the products' complex": ["O -1.143 -1.789 1.410", "Hf 0.421 -1.587 2.715", "O 1.175 -3.376 2.487", "O 0.044 -1.680 4.698", "O -0.395 0.490 2.981", "Hf -0.344 1.907 -0.818", "O -2.069 2.814 -1.292", "O -1.660 0.167 -0.200", "O 1.278 0.456 -0.381", "O 1.019 -1.005 -2.556", "C 0.282 -0.231 -3.204", "C -0.088 -0.528 -4.636", "O -0.202 0.856 -2.707", "O -0.241 2.312 1.212", "O 0.842 3.406 -1.411", "O 1.995 -0.509 1.973", "H -1.287 -2.646 0.982", "H 1.552 -4.253 2.378", "H 0.170 -2.512 5.176", "H -2.988 2.525 -1.238", "H -1.443 -0.604 0.424", "H 1.320 -0.255 -1.080", "H -2.615 0.319 -0.145", "H -1.185 -0.589 -4.721", "H 0.241 0.306 -5.276", "H 0.366 -1.464 -4.982", "H 0.327 3.032 1.521", "H -0.331 1.229 2.264", "H -1.252 0.592 3.421", "H 1.804 3.479 -1.368", "H 2.848 -0.953 1.862", "H 1.556 0.089 0.511"], "intermediate 3": ["O -0.235 -0.942 -3.523", "Hf -0.167 -1.900 -1.753", "O -0.166 -2.694 0.381", "O 1.746 -2.483 -1.970", "O 0.251 -0.056 -0.671", "Hf -0.384 0.858 1.197", "O -0.760 2.085 2.747", "O -2.288 0.006 1.031", "O -0.016 -0.904 2.233", "O 1.891 1.051 1.673", "C 2.012 2.119 0.995", "C 3.303 2.873 0.939", "O 0.975 2.544 0.388", "O -1.635 2.237 -0.210", "O -2.283 -1.222 -1.230", "O -1.071 -3.645 -2.241", "H -1.021 -0.693 -4.027", "H -0.110 -2.040 1.162", "H 2.281 -2.986 -1.341", "H -0.543 3.016 2.877", "H -2.361 -0.738 -0.332", "H 0.854 -0.960 2.653", "H -2.413 1.827 -0.622", "H 3.277 3.646 1.726", "H 4.154 2.207 1.136", "H 3.416 3.378 -0.029", "H -0.838 -3.355 0.605", "H -2.980 -1.895 -1.253", "H -1.154 2.690 -0.921", "H -2.485 -0.670 1.695", "H 0.738 0.549 -1.252", "H -1.984 -3.902 -2.060"], "saddle 4": ["O -0.878 -0.973 3.824", "Hf -0.935 -1.151 1.490", "O 1.261 -1.596 1.683", "O -1.435 -3.067 1.808", "O -0.833 -1.059 -0.458", "Hf -0.949 0.184 -2.051", "O 0.546 -0.733 -3.054", "O -0.554 2.095 -2.634", "O -2.513 1.239 -0.683", "O 1.292 1.276 -0.423", "C 2.390 0.665 -0.633", "C 3.263 1.167 -1.761", "O 2.792 -0.309 0.063", "O -2.506 -0.393 -3.177", "O -2.723 -0.145 1.555", "O 0.062 0.856 1.761", "H -0.348 -0.263 4.222", "H 1.869 -1.060 1.053", "H -1.562 -3.537 2.642", "H 1.037 -0.336 -3.786", "H 0.087 2.642 -2.159", "H -2.460 2.197 -0.550", "H 1.501 -2.530 1.578", "H 3.961 0.393 -2.104", "H 3.849 2.023 -1.384", "H 2.647 1.527 -2.596", "H -0.679 -1.775 4.333", "H -2.677 0.814 0.214", "H -2.431 -1.023 -3.909", "H -3.106 0.228 2.360", "H 0.590 1.056 0.895", "H -0.558 1.592 1.884"], "saddle 5": ["O -0.727 -1.112 -3.594", "Hf -0.189 -1.940 -1.843", "O 0.260 -2.749 0.245", "O 1.768 -2.019 -2.313", "O 0.031 -0.070 -0.751", "Hf -0.652 0.809 1.112", "O -2.577 0.183 0.776", "O -0.890 1.886 2.788", "O -0.257 -0.973 2.040", "O 2.234 0.908 1.920", "C 2.129 1.887 1.155", "C 3.296 2.789 0.842", "O 1.004 2.175 0.586", "O -1.505 2.579 -0.174", "O -2.292 -1.693 -1.006", "O -0.760 -3.844 -2.232", "H -1.616 -1.041 -3.967", "H 0.079 -2.106 1.013", "H 2.486 -2.321 -1.742", "H -3.297 0.762 0.491", "H -2.473 -0.990 -0.299", "H 0.278 -1.008 2.846", "H -0.937 3.366 -0.201", "H 3.036 3.828 1.097", "H 4.195 2.483 1.391", "H 3.495 2.760 -0.241", "H -0.135 -3.601 0.486", "H -2.763 -2.498 -0.741", "H -2.407 2.900 -0.011", "H -0.448 2.677 3.118", "H 0.695 0.486 -1.187", "H -1.061 -4.512 -1.603"], "saddle 6": ["O -0.387 -0.894 -2.958", "Hf -0.494 -1.976 -1.124", "O -0.709 -2.835 0.949", "O 1.263 -2.938 -1.326", "O 0.205 -0.248 -0.229", "Hf -0.088 0.720 1.576", "O -0.236 1.766 3.270", "O -2.092 0.782 1.142", "O 0.270 -1.071 2.529", "O 2.084 1.467 1.355", "C 1.734 2.500 0.697", "C 2.746 3.465 0.164", "O 0.490 2.665 0.477", "O 0.919 0.981 -2.217", "O -2.510 -0.985 -0.689", "O -1.687 -3.459 -1.823", "H -0.172 -1.355 -3.782", "H -0.342 -2.212 1.671", "H 1.368 -3.881 -1.512", "H -0.200 2.356 4.027", "H -2.478 -0.287 0.046", "H 0.196 -1.146 3.491", "H 0.448 1.826 -2.299", "H 2.940 3.200 -0.889", "H 2.351 4.490 0.187", "H 3.689 3.396 0.721", "H -1.603 -3.092 1.222", "H -3.295 -1.533 -0.544", "H 0.324 0.171 -2.755", "H -2.752 1.152 1.744", "H 0.659 0.548 -1.225", "H -2.642 -3.573 -1.896"], "saddle 7": ["O -1.973 -0.353 -3.591", "Hf -0.332 -0.607 -2.412", "O -1.809 0.184 -0.782", "O 0.854 -1.166 -3.950", "O 1.094 -0.326 -0.989", "Hf 1.552 -0.570 0.877", "O 3.302 -1.503 1.030", "O 0.276 -2.416 0.748", "O 2.070 1.393 1.145", "O 0.602 -0.548 2.852", "C -0.534 0.062 2.827", "C -1.292 0.179 4.119", "O -0.974 0.537 1.755", "O 0.809 3.000 -0.599", "O -0.763 -2.466 -1.599", "O 0.014 1.625 -2.708", "H -2.795 0.141 -3.490", "H -2.303 0.991 -0.992", "H 1.779 -1.424 -3.836", "H 3.880 -1.770 0.302", "H -0.330 -2.671 1.459", "H 2.227 1.774 2.021", "H 1.421 3.716 -0.824", "H -0.651 0.649 4.880", "H -2.213 0.761 3.990", "H -1.539 -0.832 4.480", "H -1.467 0.299 0.136", "H -1.634 -2.871 -1.712", "H 1.297 2.433 0.064", "H -0.212 -2.520 -0.147", "H 0.330 2.161 -1.916", "H -0.688 2.138 -3.137"]}, "run_times": ["search by a learned potential (OrbMol-v2) plus a model of solvation (32 atoms): 821 s on 32 vCPUs (AMD EPYC).", "convergence of saddles, with the descents to their ends, by B3LYP-D4 in C-PCM water, in PySCF, 13 runs (32 atoms): 731 to 2,007 s each on 16 vCPUs (AMD EPYC, Intel Xeon).", "relaxation of the lowest candidates by B3LYP-D4 in C-PCM water, in PySCF, 9 runs (32 atoms): 80 to 1,400 s each on 16 vCPUs (AMD EPYC, Intel Xeon).", "search by a learned potential (OrbMol-v2) plus a model of solvation, 6 runs (14 to 32 atoms): 150 to 2,531 s each on 16 vCPUs (AMD EPYC, Intel Xeon).", "vibrations by B3LYP-D4 in C-PCM water, in PySCF, 15 runs (32 atoms): 1,164 to 2,468 s each on 32 vCPUs (AMD EPYC, Intel Xeon).", "def2-TZVPD single points in PySCF, in four functionals in SMD water, and in ωB97M-V also in C-PCM and a vacuum, 18 runs (32 atoms): 1,154 to 1,969 s each on 8 vCPUs (AMD EPYC, Intel Xeon).", "relaxation of the lowest candidates by B3LYP-D4 in C-PCM water, in PySCF (15 atoms): 427 s on 8 vCPUs (AMD EPYC).", "vibrations by B3LYP-D4 in C-PCM water, in PySCF, 3 runs (14 to 17 atoms): 131 to 311 s each on 16 vCPUs (AMD EPYC).", "relaxation of the lowest candidates by B3LYP-D4 in C-PCM water, in PySCF, 4 runs (8 to 17 atoms): 30 to 287 s each on 4 vCPUs (AMD EPYC).", "search by a learned potential (OrbMol-v2) plus a model of solvation, 2 runs (8 to 9 atoms): 22 to 290 s each on 4 vCPUs (AMD EPYC).", "vibrations by B3LYP-D4 in C-PCM water, in PySCF, 2 runs (8 to 9 atoms): 50 to 174 s each on 4 vCPUs (AMD EPYC).", "def2-TZVPD single points in PySCF, in four functionals in SMD water, and in ωB97M-V also in C-PCM and a vacuum, 5 runs (8 to 17 atoms): 44 to 422 s each on 4 vCPUs (AMD EPYC, Intel Xeon)."]}